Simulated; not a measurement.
{"formula": "ZnSiAsP", "space_group": "I2_12_12_1", "property": "relaxed structure and formation energy", "method": {"name": "r²SCAN", "program": "dft", "known_error": "On compounds other than oxides and halides in our tests, it missed measured formation enthalpies by 0.06 eV per atom and volumes by 1.6% on average. Its competing phases and elements may have used one too. Put on one zero, their energies agreed within 0.13 meV per atom in nine of ten, but about one magnetic run in fifty ended in another state."}, "notes": ["A learned potential took the relaxation's first steps, and DFT finished it. No distortion of lower symmetry was looked for, except any that an order of spins or orbitals brings, so the crystal may be unstable against one.", "The hull is built from a list of measured and predicted phases of these elements, in the same method. Most of those were relaxed by a learned potential and then loosely by DFT, which in a few left the potential's cell as it was.", "The formation energy is relative to hcp Zn, diamond Si, black As (not its usual form) and black P (measured enthalpies usually start from red P or else from white P, which lies higher).", "Our list of phases has no other structure of this formula, so none was compared.", "The relaxed crystal is itself among the listed phases, one from the Materials Project.", "The gap in r²SCAN is typically 20 to 30% too narrow, by our tests."], "values": {"formation_energy_eV_per_atom": -0.334, "energy_above_hull_meV_per_atom": 8, "cohesive_energy_eV_per_atom": 3.43, "band_gap_eV": 1.41, "gap_is_direct": false, "least_direct_gap_eV": 1.48, "density_g_per_cm3": 4.11, "volume_Å3_per_atom": 20.15, "magnetic_order": "none", "dimensions_of_bonding": 3, "is_polar": false, "nearest_neighbours_Å": {"Si–P": 2.27, "Si–As": 2.35, "Zn–P": 2.38}, "neighbours": {"Zn": "2 P at 2.38 Å and 2 As at 2.44 Å [ZnP₂As₂ tetrahedron, angles 107 to 116°]", "Si": "2 P at 2.27 Å and 2 As at 2.35 Å [SiP₂As₂ tetrahedron]", "As": "2 Si at 2.35 Å and 2 Zn at 2.44 Å", "P": "2 Si at 2.27 Å and 2 Zn at 2.38 Å"}, "shortest_distances_of_other_pairs_Å": {"Zn–Zn": 3.71, "Zn–Si": 3.76, "Si–Si": 3.77}, "lowest_mixture_of_other_formulas": [{"formula": "ZnSiAs2", "space_group": "I-42d", "share_of_atoms": 0.5, "formation_energy_eV_per_atom": -0.279, "structure_is_from": "the Materials Project"}, {"formula": "ZnSiP2", "space_group": "I-42d", "share_of_atoms": 0.5, "formation_energy_eV_per_atom": -0.404, "structure_is_from": "the Materials Project"}], "energy_above_that_mixture_meV_per_atom": 8}, "structure": {"cell": {"a": 5.471, "b": 5.509, "c": 10.694}, "sites": [["Zn", "4c", 0, 0.25, 0.1175], ["Si", "4c", 0, 0.25, 0.6213], ["As", "4a", 0.26, 0, 0.25], ["P", "4b", 0.25, 0.5197, 0]], "relaxed_in": "r²SCAN", "before_relaxation": {"source": "a calculated one from the Materials Project", "space_group": "I2_12_12_1", "cell": {"a": 5.525, "b": 5.555, "c": 10.78}, "sites": [["Zn", "4c", 0, 0.25, 0.1195], ["Si", "4c", 0, 0.25, 0.6195], ["As", "4a", 0.2627, 0, 0.25], ["P", "4b", 0.25, 0.5192, 0]]}}, "notes_on_the_results": {"notes": ["Through its 2 As and 2 P, Zn shares corners with 4 Zn (Zn–P/As–Zn 103 to 108°) and 8 Si. Through its 2 As and 2 P, Si shares corners with 8 Zn and 4 Si (Si–P/As–Si 112°).", "No moments survive from a start with parallel spins.", "The band gap is indirect, from Γ to a point near k = (0.11, 0, 1). The least direct gap lies at Γ. Here k is in the reciprocal axes of the conventional cell."]}, "run_times": {"relaxation_and_ground_state": ["r²SCAN single point, 2 runs (8 atoms): 10 s (72 k-points, spin-polarised) and 16 s (245 k-points) on 4 vCPUs (AMD EPYC).", "r²SCAN relaxation (8 atoms, 72 k-points, 6 steps): 14 s on 4 vCPUs (AMD EPYC).", "r²SCAN single point with band energies, 5 runs (8 atoms, 72 k-points): from 7 s (bands at 18 k-points) to 11 s (bands at 81 k-points) on 4 vCPUs (AMD EPYC), summing to 43 s.", "Together these used 5.5 vCPU-minutes."]}}